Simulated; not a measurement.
{"formula": "Au3In2", "space_group": "P-3m1", "property": "core-level binding energy in X-ray photoemission", "of": {"line": "In 3d5/2"}, "method": {"name": "HSE06 without the valence electrons' spin–orbit coupling, with a core electron lifted to the Fermi level on one atom in a supercell of 40 atoms, and the valence electrons relaxed (ΔSCF)", "program": "dft", "known_error": "In our tests without moments, this calculation in HSE06 put 15 measured lines of elements past Ti too low by 0.4 to 2.8 eV, so only differences between one element's crystals should be set against measurements."}, "notes": ["The energies are the calculation's own, with no measured line to set their scale. In the supercell, the DFT code's search for a lower state of the electrons was off. Satellites, vibrations and surfaces are left out."], "values": {"binding_energy_from_the_fermi_level_eV": 441.51, "counted_from": "the Fermi level"}, "structure": {"cell": {"a": 4.62, "c": 5.736}, "sites": [["Au", "1a", 0, 0, 0], ["Au", "2d", "1/3", "2/3", 0.1941], ["In", "2d", "1/3", "2/3", 0.6788]], "relaxed_in": "r²SCAN", "starting_structure": "a calculated one from the Materials Project"}, "ground_state": {"method": "r²SCAN", "program": "dft", "energy_above_hull_meV_per_atom": 7, "magnetic_order": "none"}, "notes_on_the_results": {"notes": ["The same calculation in plain r²SCAN gives 443.91 eV. Part of that difference is the core's own, and alike in all of the element's crystals."]}, "run_times": {"this_property": ["HSE06 single point (5 atoms, 288 k-points): 32 s on 16 vCPUs (AMD EPYC).", "HSE06 ΔSCF core-level binding energy from a ground state and a spin-polarised core-hole run (40 atoms, 36 k-points): 16 min on 32 vCPUs (AMD EPYC).", "r²SCAN single point (5 atoms, 288 k-points): 9 s on 4 vCPUs (Intel Xeon).", "r²SCAN ΔSCF core-level binding energy from a ground state and a spin-polarised core-hole run (40 atoms, 36 k-points): 87 s on 16 vCPUs (AMD EPYC).", "Together these used 9.3 vCPU-hours."]}}